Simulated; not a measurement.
{"formula": "Li2CaNpF8", "space_group": "C2", "property": "Bader charges", "method": {"name": "r²SCAN+U (U = 1 eV on Np), with Bader's analysis of the density", "program": "our DFT code", "known_error": "In our tests on over 100 crystals, our DFT code's and VASP's mean charges of an element differed by 0.01 e in the median, and by about 0.3 e at most, in perchlorates, where our DFT code's match a calculation with all the electrons."}, "notes": ["A Bader charge is not an oxidation state: in a salt it's usually smaller, and in an alloy it also counts how the atoms share the space.", "Our own script averages the atoms' charges, and gives any maximum of the density on a bond between two like atoms of a non-metal or metalloid to those atoms.", "The values leave out spin–orbit coupling.", "The remaining notes are on the crystal's structure and ground state.", "The ground state's moments on neptunium are the spins alone, without the orbital moments that spin–orbit coupling brings. The real moments on neptunium, and their order, may be quite different, or they may vanish.", "An order of f orbitals can distort a crystal far more here than it really does.", "With spin–orbit coupling a gap in r²SCAN+U is usually too narrow, so it needn't be nearer the real one than the gap without.", "r²SCAN+U can choose the wrong magnetic order, or give one to a crystal that really has none."], "caution": "The crystal's structure or ground state is in some doubt; see the notes after the results.", "structure": {"cell": {"a": 7.287, "b": 10.956, "c": 5.158, "beta": 134.06}, "sites": [["Li", "2a", 0, 0, 0], ["Li", "2b", 0, 0.2338, 0.5], ["Ca", "2a", 0, 0.4923, 0], ["Np", "2b", 0, 0.7459, 0.5], ["F", "4c", 0.153, 0.9067, 0.8794], ["F", "4c", 0.1616, 0.3189, 0.3847], ["F", "4c", 0.2236, 0.5785, 0.5612], ["F", "4c", 0.2242, 0.6609, 0.0515]], "relaxed_in": "r²SCAN+U (U = 1 eV on Np)", "starting_structure": "a calculated one from the Alexandria database"}, "values": {"mean_charges_e": {"Li": 0.92, "Ca": 1.7, "Np": 2.86, "F": -0.8}, "mean_basin_volumes_Å3": {"Li": 3.1, "Ca": 11.2, "Np": 15.1, "F": 14.4}}, "ground_state": {"method": "r²SCAN+U", "program": "our DFT code", "energy_above_hull_meV_per_atom": 0, "magnetic_order": "ferromagnetic", "kind_of_order_is_decided_in_this_method": false}, "notes_on_the_results": {"notes": ["The remaining notes are on the crystal's structure and ground state.", "The magnetic order is undecided, since the lowest states are too close to rank with confidence."]}, "run_times": {"this_property": ["Our DFT code, r²SCAN+U single point with Bader charges (12 atoms, 256 k-points, spin-polarised): 28 s on 16 vCPUs (AMD EPYC)."]}}